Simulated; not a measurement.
{"material": "amorphous ZrO₂ on SiGe", "family": "amorphous insulators on silicon, germanium and other cubic channels", "design": {"channel": "SiGe", "host": "Zr", "guest": null, "share": 0.4, "nitrogen": 0}, "what": "one periodic stack of amorphous ZrO₂ and SiGe(001), with two interfaces", "formula": "Zr38Ge44O92Si44", "method": "A stack is periodic, with two abrupt interfaces on SiGe(001), and has no native oxide, interlayer, hydrogen or fixed charge. The insulator has just enough extra anions to take the electrons of the faces' cut bonds. The channel is an unstrained, ordered cell of eight atoms, and not a random alloy. The insulator was melted and quenched between the faces by the learned potential PET-MAD, with every mass set to 25 u, under restraints that keep the channel whole, its back bonds free of anions, the anions apart and the film unpolarised. Then r²SCAN relaxed it for up to about eight steps at one k-point, with the channel's inner planes held, and lined up the two sides by the potentials at their atoms. The insulator's edges are medians over 6 cells of the glass alone, which PET-MAD quenched and r²SCAN relaxed. They are from PBE0 with 1/ε∞ of exact exchange, in one snapshot of PET-MAD's zero-point and 300 K vibrations. The channel's edges are HSE06's at r²SCAN's lattice, with the valence edge raised as spin–orbit coupling raises r²SCAN's. The code is our DFT code, but for the channel's lattice and spin–orbit shift and the glass's ε∞, which are VASP's.", "check_against_measurements": {"summary": "This method failed its check, against internal photoemission from one group on 12 channels and photoemission from seven groups on silicon. Between channels, a change in the insulator's conduction edge over the channel's valence edge was 0.68 eV off (root mean square), where 0.5 was allowed and predicting no change gives 0.70. A change of insulator was 0.69 eV off for electrons, against 0.64, and 0.87 for holes, against 0.92. Without silica, both were about twice as far off as predicting no change. Against internal photoemission, the conduction edges of insulators other than silica lay 0.5 eV too low on silicon, on average, and 0.5 eV too high on germanium. Barriers for holes were 0.7 eV too high on average, and Al₂O₃'s and HfO₂'s on silicon 0.9 to 2.3 eV too high. Nine of the alloy channels weren't compared, SiGe among them. The channel's gap, which the barrier for electrons subtracts, is unchecked, as are the density, the permittivity and the bonds.", "properties": {}}, "caveats": ["The potential feels no long-range field, and it sets where the ions near the interface end up, and so the interface's dipole. Melting eight pairs again in r²SCAN moved their mean barriers by up to 0.7 eV, and the standard errors leave that out.", "A stack has a gap if r²SCAN gives it over 0.3 eV at its one k-point. The others are averaged in, and the mean is unsound if they are the majority.", "By our own rule, a cell is partly crystallised if its cations' strongest Bragg peak is over half a perfect crystal's. Glassy ones have 0.15 to 0.4 of it, and some lie between.", "The hybrid's gaps of these glasses can miss those of real films by about 2 eV either way. Silica's is 9.9 eV against a measured 8.9 (Afanas'ev and Stesmans, 2000)."], "this_stack": {"electron_barrier_ev": 1.623, "hole_barrier_ev": 2.944, "r2scan_gap_at_one_k_point_ev": 1.132}, "mean_of_all_stacks": {"electron_barrier_ev": 1.451, "hole_barrier_ev": 3.116, "percent_with_a_gap": 100.0}, "partly_crystallised": false, "strongest_bragg_peak_of_the_cations": 0.287, "mean_atom_of_the_channel_faces": {"bonds_to_insulator_anions": 2.0, "bonds_to_insulator_cations": 0.0, "bonds_along_the_face": 0.0, "share_with_under_four_bonds": 0.0}, "largest_force_left_ev_angstrom": 0.512, "quench_ps": 13.8, "structure_from_learned_potential": {"lattice_angstrom": [[11.106, 0.0, 0.0], [0.0, 11.106, 0.0], [0.0, 0.0, 30.73]], "sites_fractional": [["Si", 0.9919, 0.968, 0.4517], ["Ge", 0.2832, 0.2722, 0.4533], ["Si", 0.0272, 0.5263, 0.4476], ["Ge", 0.2331, 0.7336, 0.4526], ["Si", 0.5033, 0.0288, 0.4532], ["Ge", 0.726, 0.2211, 0.4555], ["Si", 0.5041, 0.4724, 0.4605], ["Ge", 0.7695, 0.779, 0.4454], ["Si", 0.131, 0.3793, 0.4078], ["Ge", 0.3839, 0.133, 0.403], ["Si", 0.1222, 0.8679, 0.4038], ["Ge", 0.3965, 0.6233, 0.4143], ["Si", 0.6265, 0.3728, 0.4086], ["Ge", 0.8872, 0.1208, 0.4108], ["Si", 0.6169, 0.8898, 0.4077], ["Ge", 0.8855, 0.6319, 0.4043], ["Si", 0.006, 0.2519, 0.3639], ["Ge", 0.2478, 0.0026, 0.3622], ["Si", 0.005, 0.7501, 0.3582], ["Ge", 0.258, 0.5063, 0.364], ["Si", 0.5084, 0.2558, 0.36], ["Ge", 0.749, 0.0072, 0.3625], ["Si", 0.5054, 0.7524, 0.364], ["Ge", 0.7497, 0.5021, 0.3633], ["Si", 0.1223, 0.125, 0.3162], ["Ge", 0.3778, 0.375, 0.3162], ["Si", 0.1223, 0.625, 0.3162], ["Ge", 0.3778, 0.875, 0.3162], ["Si", 0.6223, 0.125, 0.3162], ["Ge", 0.8778, 0.375, 0.3162], ["Si", 0.6223, 0.625, 0.3162], ["Ge", 0.8778, 0.875, 0.3162], ["Si", 0.0027, 0.0, 0.2711], ["Ge", 0.2472, 0.25, 0.2711], ["Si", 0.0027, 0.5, 0.2711], ["Ge", 0.2472, 0.75, 0.2711], ["Si", 0.5027, 0.0, 0.2711], ["Ge", 0.7472, 0.25, 0.2711], ["Si", 0.5027, 0.5, 0.2711], ["Ge", 0.7472, 0.75, 0.2711], ["Si", 0.1223, 0.375, 0.2259], ["Ge", 0.3778, 0.125, 0.2259], ["Si", 0.1223, 0.875, 0.2259], ["Ge", 0.3778, 0.625, 0.2259], ["Si", 0.6223, 0.375, 0.2259], ["Ge", 0.8778, 0.125, 0.2259], ["Si", 0.6223, 0.875, 0.2259], ["Ge", 0.8778, 0.625, 0.2259], ["Si", 0.0027, 0.25, 0.1807], ["Ge", 0.2472, 0.0, 0.1807], ["Si", 0.0027, 0.75, 0.1807], ["Ge", 0.2472, 0.5, 0.1807], ["Si", 0.5027, 0.25, 0.1807], ["Ge", 0.7472, 0.0, 0.1807], ["Si", 0.5027, 0.75, 0.1807], ["Ge", 0.7472, 0.5, 0.1807], ["Si", 0.1223, 0.125, 0.1355], ["Ge", 0.3778, 0.375, 0.1355], ["Si", 0.1223, 0.625, 0.1355], ["Ge", 0.3778, 0.875, 0.1355], ["Si", 0.6223, 0.125, 0.1355], ["Ge", 0.8778, 0.375, 0.1355], ["Si", 0.6223, 0.625, 0.1355], ["Ge", 0.8778, 0.875, 0.1355], ["Si", 0.9981, 0.0025, 0.0877], ["Ge", 0.2517, 0.2493, 0.0912], ["Si", 0.0011, 0.5001, 0.0915], ["Ge", 0.2522, 0.7498, 0.089], ["Si", 0.5037, 0.9974, 0.0886], ["Ge", 0.7512, 0.2436, 0.0877], ["Si", 0.4985, 0.501, 0.0885], ["Ge", 0.746, 0.7526, 0.0896], ["Si", 0.1218, 0.3732, 0.0487], ["Ge", 0.3829, 0.1289, 0.0451], ["Si", 0.122, 0.8735, 0.0458], ["Ge", 0.3843, 0.633, 0.0393], ["Si", 0.6127, 0.3635, 0.046], ["Ge", 0.8828, 0.128, 0.0355], ["Si", 0.6218, 0.8714, 0.041], ["Ge", 0.8826, 0.6303, 0.0468], ["Si", 0.0388, 0.2442, 0.9948], ["Ge", 0.2332, 0.0217, 0.0034], ["Si", 0.0174, 0.7379, 0.9999], ["Ge", 0.222, 0.521, 0.0034], ["Si", 0.5202, 0.2242, 0.9954], ["Ge", 0.7279, 0.0061, 0.9898], ["Si", 0.5346, 0.7284, 0.991], ["Ge", 0.7389, 0.5022, 0.0089], ["O", 0.0995, 0.6365, 0.6008], ["O", 0.9173, 0.1077, 0.9073], ["Zr", 0.8621, 0.2267, 0.8649], ["O", 0.0741, 0.3168, 0.5606], ["Zr", 0.9654, 0.7537, 0.586], ["Zr", 0.5332, 0.1837, 0.8964], ["O", 0.7532, 0.2962, 0.8069], ["O", 0.0109, 0.3363, 0.9557], ["O", 0.8979, 0.5062, 0.7473], ["O", 0.2155, 0.0988, 0.5789], ["Zr", 0.6158, 0.3614, 0.558], ["Zr", 0.2632, 0.8998, 0.7865], ["O", 0.2984, 0.4063, 0.7909], ["Zr", 0.2904, 0.891, 0.9003], ["Zr", 0.9456, 0.9323, 0.9109], ["O", 0.7843, 0.493, 0.861], ["Zr", 0.3606, 0.762, 0.6913], ["O", 0.5186, 0.0067, 0.8949], ["O", 0.6647, 0.8671, 0.8253], ["Zr", 0.821, 0.9171, 0.7938], ["O", 0.8062, 0.654, 0.6111], ["O", 0.423, 0.9395, 0.6747], ["Zr", 0.246, 0.7523, 0.5744], ["O", 0.9891, 0.6137, 0.8974], ["O", 0.2384, 0.4588, 0.9517], ["O", 0.9073, 0.7432, 0.7867], ["O", 0.1928, 0.7994, 0.7259], ["O", 0.6061, 0.1209, 0.4725], ["O", 0.3555, 0.6134, 0.5648], ["Zr", 0.9641, 0.3695, 0.7121], ["Zr", 0.9191, 0.3537, 0.5342], ["O", 0.5831, 0.376, 0.7581], ["O", 0.9521, 0.452, 0.4845], ["O", 0.1071, 0.2795, 0.7512], ["O", 0.2611, 0.4218, 0.6109], ["O", 0.7423, 0.9367, 0.9363], ["O", 0.1212, 0.52, 0.7184], ["Zr", 0.8041, 0.6544, 0.7348], ["Zr", 0.0417, 0.1029, 0.7774], ["O", 0.1192, 0.9238, 0.8997], ["O", 0.3682, 0.2778, 0.7279], ["O", 0.0001, 0.354, 0.8658], ["Zr", 0.7223, 0.2324, 0.7455], ["O", 0.5867, 0.1535, 0.6994], ["Zr", 0.8832, 0.6548, 0.8497], ["O", 0.8823, 0.6978, 0.5328], ["O", 0.8021, 0.4457, 0.5684], ["O", 0.9546, 0.822, 0.9643], ["O", 0.6947, 0.8139, 0.7453], ["O", 0.7045, 0.607, 0.6817], ["O", 0.9458, 0.8727, 0.6356], ["O", 0.6275, 0.612, 0.9813], ["O", 0.9497, 0.9726, 0.7366], ["O", 0.5841, 0.482, 0.5058], ["O", 0.099, 0.8551, 0.5592], ["Zr", 0.1361, 0.506, 0.6486], ["Zr", 0.6162, 0.8549, 0.8914], ["Zr", 0.7171, 0.6416, 0.5428], ["O", 0.7306, 0.6995, 0.8928], ["O", 0.6633, 0.2998, 0.6183], ["O", 0.4512, 0.314, 0.5785], ["Zr", 0.4186, 0.5375, 0.6172], ["O", 0.8989, 0.0884, 0.8185], ["Zr", 0.432, 0.4621, 0.7432], ["O", 0.4831, 0.7447, 0.8504], ["O", 0.4813, 0.7053, 0.642], ["O", 0.602, 0.5222, 0.5936], ["O", 0.2812, 0.7127, 0.8963], ["O", 0.1127, 0.3201, 0.668], ["Zr", 0.5104, 0.2612, 0.6551], ["O", 0.6821, 0.6972, 0.482], ["O", 0.3997, 0.9989, 0.4881], ["Zr", 0.3262, 0.2189, 0.796], ["O", 0.671, 0.9087, 0.6642], ["O", 0.2108, 0.4747, 0.8668], ["O", 0.2579, 0.8033, 0.5034], ["O", 0.9674, 0.722, 0.7078], ["Zr", 0.6418, 0.4458, 0.8198], ["O", 0.3253, 0.9617, 0.8407], ["Zr", 0.5526, 0.733, 0.7891], ["O", 0.3911, 0.3835, 0.4718], ["Zr", 0.0808, 0.6591, 0.7573], ["O", 0.1293, 0.1339, 0.9818], ["O", 0.1679, 0.2099, 0.8254], ["O", 0.29, 0.5997, 0.6635], ["O", 0.7591, 0.269, 0.5122], ["O", 0.0374, 0.56, 0.8112], ["O", 0.5516, 0.4681, 0.8781], ["Zr", 0.0829, 0.4695, 0.9176], ["O", 0.4508, 0.8672, 0.7537], ["O", 0.5129, 0.7796, 0.9424], ["O", 0.1257, 0.6171, 0.4686], ["O", 0.7005, 0.6094, 0.7913], ["O", 0.2495, 0.7037, 0.8009], ["O", 0.0865, 0.0215, 0.4867], ["Zr", 0.2505, 0.2719, 0.5706], ["O", 0.7786, 0.4467, 0.9568], ["Zr", 0.3357, 0.6119, 0.8489], ["Zr", 0.5897, 0.9643, 0.7162], ["O", 0.2609, 0.2097, 0.5069], ["O", 0.2499, 0.0806, 0.7562], ["O", 0.7761, 0.3519, 0.6936], ["O", 0.6978, 0.2382, 0.8896], ["O", 0.6391, 0.7774, 0.5714], ["O", 0.4606, 0.2241, 0.8381], ["O", 0.0967, 0.9396, 0.7989], ["O", 0.3112, 0.9625, 0.9591], ["O", 0.9017, 0.2097, 0.7396], ["Zr", 0.0403, 0.889, 0.6881], ["O", 0.6181, 0.1241, 0.9771], ["O", 0.7039, 0.0497, 0.7606], ["O", 0.4827, 0.4275, 0.673], ["O", 0.1558, 0.0422, 0.6746], ["O", 0.229, 0.8246, 0.6409], ["O", 0.3449, 0.181, 0.6452], ["Zr", 0.2409, 0.9925, 0.5218], ["O", 0.4643, 0.2703, 0.9497], ["O", 0.342, 0.9108, 0.5734], ["O", 0.8796, 0.8856, 0.4682], ["O", 0.0999, 0.6239, 0.9819], ["O", 0.4788, 0.5517, 0.803], ["O", 0.9445, 0.4712, 0.6522], ["Zr", 0.2207, 0.2047, 0.6988], ["Zr", 0.2956, 0.9931, 0.6305], ["Zr", 0.6572, 0.752, 0.6343], ["O", 0.8834, 0.852, 0.8574], ["Zr", 0.6791, 0.539, 0.9145], ["O", 0.4549, 0.6429, 0.7301], ["Zr", 0.1201, 0.3967, 0.817], ["Zr", 0.7652, 0.4716, 0.6406]]}, "structure_after_r2scan": {"lattice_angstrom": [[11.106, 0.0, 0.0], [0.0, 11.106, 0.0], [0.0, 0.0, 30.73]], "sites_fractional": [["Si", 0.9876, 0.9633, 0.4533], ["Ge", 0.2774, 0.2723, 0.4513], ["Si", 0.0229, 0.523, 0.4484], ["Ge", 0.2244, 0.7308, 0.454], ["Si", 0.5011, 0.0244, 0.4515], ["Ge", 0.7189, 0.2191, 0.4546], ["Si", 0.4958, 0.4704, 0.4597], ["Ge", 0.7648, 0.7778, 0.4472], ["Si", 0.127, 0.3785, 0.4075], ["Ge", 0.3785, 0.1305, 0.403], ["Si", 0.1168, 0.8645, 0.4047], ["Ge", 0.3911, 0.6256, 0.416], ["Si", 0.6215, 0.3709, 0.4087], ["Ge", 0.8849, 0.1205, 0.4126], ["Si", 0.6169, 0.886, 0.4076], ["Ge", 0.8806, 0.6306, 0.4061], ["Si", 0.0031, 0.2502, 0.3638], ["Ge", 0.2439, 0.9983, 0.362], ["Si", 0.0009, 0.7467, 0.3585], ["Ge", 0.2565, 0.5057, 0.3641], ["Si", 0.5046, 0.253, 0.3597], ["Ge", 0.7482, 0.0057, 0.3627], ["Si", 0.5034, 0.7508, 0.3639], ["Ge", 0.7478, 0.4998, 0.3632], ["Si", 0.1223, 0.125, 0.3162], ["Ge", 0.3778, 0.375, 0.3162], ["Si", 0.1223, 0.625, 0.3162], ["Ge", 0.3778, 0.875, 0.3162], ["Si", 0.6223, 0.125, 0.3162], ["Ge", 0.8778, 0.375, 0.3162], ["Si", 0.6223, 0.625, 0.3162], ["Ge", 0.8778, 0.875, 0.3162], ["Si", 0.0027, 0.0, 0.2711], ["Ge", 0.2472, 0.25, 0.2711], ["Si", 0.0027, 0.5, 0.2711], ["Ge", 0.2472, 0.75, 0.2711], ["Si", 0.5027, 0.0, 0.2711], ["Ge", 0.7472, 0.25, 0.2711], ["Si", 0.5027, 0.5, 0.2711], ["Ge", 0.7472, 0.75, 0.2711], ["Si", 0.1223, 0.375, 0.2259], ["Ge", 0.3778, 0.125, 0.2259], ["Si", 0.1223, 0.875, 0.2259], ["Ge", 0.3778, 0.625, 0.2259], ["Si", 0.6223, 0.375, 0.2259], ["Ge", 0.8778, 0.125, 0.2259], ["Si", 0.6223, 0.875, 0.2259], ["Ge", 0.8778, 0.625, 0.2259], ["Si", 0.0027, 0.25, 0.1807], ["Ge", 0.2472, 0.0, 0.1807], ["Si", 0.0027, 0.75, 0.1807], ["Ge", 0.2472, 0.5, 0.1807], ["Si", 0.5027, 0.25, 0.1807], ["Ge", 0.7472, 0.0, 0.1807], ["Si", 0.5027, 0.75, 0.1807], ["Ge", 0.7472, 0.5, 0.1807], ["Si", 0.1223, 0.125, 0.1355], ["Ge", 0.3778, 0.375, 0.1355], ["Si", 0.1223, 0.625, 0.1355], ["Ge", 0.3778, 0.875, 0.1355], ["Si", 0.6223, 0.125, 0.1355], ["Ge", 0.8778, 0.375, 0.1355], ["Si", 0.6223, 0.625, 0.1355], ["Ge", 0.8778, 0.875, 0.1355], ["Si", 0.9994, 0.0008, 0.0884], ["Ge", 0.2511, 0.2491, 0.0916], ["Si", 0.9988, 0.5022, 0.0906], ["Ge", 0.252, 0.749, 0.0891], ["Si", 0.502, 0.9966, 0.0893], ["Ge", 0.7515, 0.2442, 0.0888], ["Si", 0.4967, 0.5022, 0.0887], ["Ge", 0.747, 0.7508, 0.0899], ["Si", 0.1198, 0.3714, 0.0494], ["Ge", 0.3787, 0.1243, 0.0451], ["Si", 0.1228, 0.8726, 0.0458], ["Ge", 0.38, 0.631, 0.0378], ["Si", 0.6125, 0.3645, 0.0472], ["Ge", 0.8835, 0.1264, 0.0376], ["Si", 0.6197, 0.8678, 0.0426], ["Ge", 0.8829, 0.6356, 0.0436], ["Si", 0.0376, 0.2371, 0.9974], ["Ge", 0.2341, 0.0134, 0.0015], ["Si", 0.0237, 0.7426, 0.997], ["Ge", 0.218, 0.5143, 0.0029], ["Si", 0.5194, 0.2219, 0.999], ["Ge", 0.7293, 0.0065, 0.9966], ["Si", 0.5313, 0.729, 0.9913], ["Ge", 0.7362, 0.5034, 0.0099], ["O", 0.0736, 0.6219, 0.6024], ["O", 0.9415, 0.0889, 0.9], ["Zr", 0.8519, 0.2111, 0.8656], ["O", 0.0522, 0.3117, 0.5611], ["Zr", 0.9381, 0.7348, 0.586], ["Zr", 0.5242, 0.171, 0.8995], ["O", 0.7344, 0.2906, 0.8076], ["O", 0.998, 0.3239, 0.9582], ["O", 0.8745, 0.5053, 0.747], ["O", 0.2123, 0.101, 0.5789], ["Zr", 0.5945, 0.3532, 0.558], ["Zr", 0.1955, 0.8861, 0.7979], ["O", 0.2465, 0.4646, 0.7877], ["Zr", 0.3323, 0.8672, 0.8979], ["Zr", 0.9871, 0.9196, 0.8999], ["O", 0.7662, 0.4842, 0.8621], ["Zr", 0.3321, 0.7587, 0.6957], ["O", 0.507, 0.9879, 0.8959], ["O", 0.6425, 0.856, 0.8292], ["Zr", 0.7931, 0.9053, 0.7962], ["O", 0.7765, 0.6444, 0.6109], ["O", 0.3957, 0.9316, 0.6744], ["Zr", 0.2176, 0.7469, 0.5758], ["O", 0.9696, 0.6075, 0.9002], ["O", 0.2226, 0.445, 0.9522], ["O", 0.8809, 0.7342, 0.7898], ["O", 0.1654, 0.7953, 0.7326], ["O", 0.603, 0.1158, 0.4715], ["O", 0.3277, 0.6055, 0.5693], ["Zr", 0.933, 0.363, 0.7125], ["Zr", 0.8984, 0.3555, 0.5344], ["O", 0.5515, 0.3637, 0.7627], ["O", 0.9453, 0.4483, 0.4848], ["O", 0.0569, 0.278, 0.7597], ["O", 0.2429, 0.4081, 0.6131], ["O", 0.747, 0.9421, 0.9432], ["O", 0.0869, 0.5098, 0.7159], ["Zr", 0.7748, 0.6506, 0.7357], ["Zr", 0.994, 0.0939, 0.7711], ["O", 0.156, 0.893, 0.8822], ["O", 0.3269, 0.2593, 0.7467], ["O", 0.9793, 0.3438, 0.8682], ["Zr", 0.6901, 0.2255, 0.7468], ["O", 0.5606, 0.1479, 0.6989], ["Zr", 0.8641, 0.6392, 0.8515], ["O", 0.858, 0.6774, 0.5323], ["O", 0.7751, 0.442, 0.5682], ["O", 0.9831, 0.83, 0.9577], ["O", 0.6745, 0.8108, 0.7479], ["O", 0.6784, 0.6027, 0.6823], ["O", 0.9219, 0.8568, 0.6354], ["O", 0.6197, 0.6093, 0.9816], ["O", 0.9254, 0.9597, 0.7352], ["O", 0.5709, 0.4837, 0.5066], ["O", 0.0689, 0.8336, 0.5594], ["Zr", 0.1118, 0.4909, 0.6493], ["Zr", 0.6473, 0.8603, 0.8981], ["Zr", 0.6881, 0.6333, 0.5416], ["O", 0.7007, 0.6842, 0.8938], ["O", 0.6461, 0.2969, 0.6181], ["O", 0.435, 0.291, 0.5804], ["Zr", 0.3919, 0.5335, 0.6219], ["O", 0.8594, 0.0836, 0.8161], ["Zr", 0.3963, 0.4521, 0.75], ["O", 0.4138, 0.7658, 0.8386], ["O", 0.4563, 0.6974, 0.6477], ["O", 0.5717, 0.5117, 0.5959], ["O", 0.2928, 0.6916, 0.902], ["O", 0.0913, 0.3078, 0.6745], ["Zr", 0.4894, 0.2534, 0.6529], ["O", 0.665, 0.7036, 0.4824], ["O", 0.4018, 0.9939, 0.4887], ["Zr", 0.3138, 0.1562, 0.8068], ["O", 0.6484, 0.8983, 0.6642], ["O", 0.1861, 0.4685, 0.8693], ["O", 0.2481, 0.8019, 0.5054], ["O", 0.9405, 0.7155, 0.7099], ["Zr", 0.6213, 0.4353, 0.8208], ["O", 0.3178, 0.9873, 0.8299], ["Zr", 0.5233, 0.7297, 0.7897], ["O", 0.3852, 0.3799, 0.473], ["Zr", 0.0469, 0.6375, 0.7593], ["O", 0.1292, 0.1288, 0.9831], ["O", 0.1691, 0.2142, 0.8326], ["O", 0.26, 0.595, 0.6654], ["O", 0.7433, 0.2683, 0.512], ["O", 0.9998, 0.5419, 0.8138], ["O", 0.5468, 0.429, 0.8817], ["Zr", 0.065, 0.4593, 0.9195], ["O", 0.4367, 0.8555, 0.7491], ["O", 0.5127, 0.7863, 0.9429], ["O", 0.1215, 0.6117, 0.471], ["O", 0.6715, 0.6002, 0.7908], ["O", 0.1805, 0.7036, 0.8094], ["O", 0.0847, 0.0116, 0.4887], ["Zr", 0.2293, 0.2722, 0.567], ["O", 0.772, 0.4407, 0.9583], ["Zr", 0.2981, 0.6039, 0.8459], ["Zr", 0.566, 0.9578, 0.7156], ["O", 0.2485, 0.2075, 0.5044], ["O", 0.1853, 0.0619, 0.7591], ["O", 0.7422, 0.3549, 0.6963], ["O", 0.6949, 0.202, 0.8943], ["O", 0.6082, 0.7675, 0.5716], ["O", 0.4511, 0.2149, 0.843], ["O", 0.0345, 0.9394, 0.81], ["O", 0.2975, 0.9513, 0.9543], ["O", 0.8658, 0.1949, 0.7329], ["Zr", 0.0209, 0.8733, 0.6864], ["O", 0.6175, 0.1203, 0.983], ["O", 0.6721, 0.043, 0.762], ["O", 0.4428, 0.4079, 0.6774], ["O", 0.1257, 0.0379, 0.6754], ["O", 0.1942, 0.8216, 0.6449], ["O", 0.3238, 0.1683, 0.6558], ["Zr", 0.2438, 0.9907, 0.5208], ["O", 0.4627, 0.262, 0.9527], ["O", 0.3148, 0.9033, 0.5766], ["O", 0.8745, 0.8833, 0.471], ["O", 0.0995, 0.6216, 0.9823], ["O", 0.4553, 0.5429, 0.811], ["O", 0.9191, 0.4534, 0.6506], ["Zr", 0.1984, 0.1932, 0.7057], ["Zr", 0.2666, 0.9913, 0.6337], ["Zr", 0.6294, 0.7439, 0.6341], ["O", 0.8522, 0.8445, 0.8637], ["Zr", 0.6622, 0.5197, 0.9165], ["O", 0.4156, 0.6319, 0.7362], ["Zr", 0.1017, 0.3817, 0.8178], ["Zr", 0.7396, 0.4647, 0.6409]]}, "definitions": "The barrier for holes is the channel's valence edge less the insulator's, and that for electrons is the insulator's conduction edge less the channel's. By our own rule, the glass's valence edge passes over one filled level for every 20 anions, which in oxides usually puts it 0.2 to 0.7 eV under the highest, and with nitrogen can put it further. Its conduction edge passes over up to as many empty levels that are spread over fewer than ten atoms.", "run_times": ["r²SCAN and HSE06 on the channel's crystal in our DFT code (8 atoms): 40 s on 16 vCPUs (AMD EPYC).", "melt, quench and vibrations of the glass with PET-MAD, 6 runs (99 atoms): 888 to 1,535 s each on 4 vCPUs (AMD EPYC, Intel Xeon).", "r²SCAN relaxation of the glass in our DFT code, 6 runs (99 atoms): 70 to 394 s each on 16 vCPUs (AMD EPYC, Intel Xeon).", "levels of the glass in our DFT code, once with HSE06 and twice with dielectric-dependent PBE0, 6 runs (99 atoms): 195 to 486 s each on 16 vCPUs (AMD EPYC, Intel Xeon).", "melt and quench of the insulator on the channel with PET-MAD, 10 runs (218 atoms): 767 to 2,512 s each on 16 vCPUs (AMD EPYC, Intel Xeon).", "r²SCAN relaxation of the stack in our DFT code, 10 runs (218 atoms): 187 to 926 s each on 16 vCPUs (AMD EPYC, Intel Xeon)."]}